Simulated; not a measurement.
{"formula": "ZnSnP2", "space_group": "I-42d", "property": "Seebeck coefficient against doping and temperature", "of": {"carriers": "holes"}, "method": {"name": "Boltzmann equation at a constant relaxation time, on r²SCAN's bands with spin–orbit coupling", "program": "The DFT code and BoltzTraP2 26.3.1", "known_error": "In our only tests with gaps over 1 eV in r²SCAN, on three oxides and TiCoSb, whose gaps reach 2.2 eV, it fell short of all 14 measured coefficients, typically by a third."}, "notes": ["BoltzTraP2 interpolated the bands from 273 k-points that symmetry leaves distinct, and misses further points near the edges by about 2 meV.", "Each mass is that of one parabolic band with as many holes and the same conductivity or Seebeck coefficient.", "The values without an axis are for grains of all orientations side by side.", "While one sign of carrier conducts, the coefficient depends on how the relaxation time changes with energy, and not on its length. The second set of values has scattering in proportion to the density of states, which in doped crystals missed measurements by more, nearly always falling short, and sometimes had the wrong sign.", "The highest power factor is sought among the dopings of 10¹⁷ to 10²¹ per cm³ that give the coefficient the carriers' own sign, and leave the Fermi level within 0.5 eV of the gap.", "Doping only moves the Fermi level in the static crystal's bands, which is crude at 10²¹ per cm³. Phonon drag and polarons are left out, and whether the crystal can be so doped or so heated isn't calculated.", "The remaining notes are on the crystal's structure and ground state.", "The gap in r²SCAN is typically 20 to 30% too narrow, by our tests."], "caution": "Some of these results are doubtful; see the notes after them.", "structure": {"cell": {"a": 5.651, "c": 11.324}, "sites": [["Zn", "4a", 0, 0, 0], ["Sn", "4b", 0, 0, 0.5], ["P", "8d", 0.2283, 0.25, 0.125]], "relaxed_in": "r²SCAN", "starting_structure": "a calculated one from the Materials Project"}, "values": {"net_doping_per_cm3": [1e+18, 1e+19, 1e+20, 1e+21], "seebeck_coefficient_microvolt_per_K": {"300 K": [513, 320, 152, 42], "600 K": [621, 424, 234, 82], "900 K": [676, 480, 285, 115]}, "seebeck_coefficient_with_scattering_by_density_of_states_microvolt_per_K": {"300 K": [422, 235, 99, 24], "600 K": [547, 352, 175, 49], "900 K": [593, 414, 226, 73]}, "seebeck_coefficient_by_axis_microvolt_per_K": {"a": {"300 K": [513, 320, 152, 43], "600 K": [621, 424, 234, 82], "900 K": [676, 480, 286, 115]}, "c": {"300 K": [513, 320, 152, 42], "600 K": [621, 424, 234, 81], "900 K": [676, 479, 285, 115]}}, "conductivity_over_relaxation_time_1e18_per_ohm_m_s": {"300 K": [0.059, 0.59, 5.9, 59], "600 K": [0.059, 0.59, 5.9, 58], "900 K": [0.059, 0.59, 5.9, 56]}, "conductivity_over_relaxation_time_by_axis_1e18_per_ohm_m_s": {"a": {"300 K": [0.06, 0.6, 6.0, 59], "600 K": [0.06, 0.6, 6.0, 58], "900 K": [0.059, 0.59, 5.9, 57]}, "c": {"300 K": [0.058, 0.58, 5.8, 57], "600 K": [0.058, 0.58, 5.8, 56], "900 K": [0.057, 0.57, 5.7, 55]}}, "undoped_seebeck_coefficient_microvolt_per_K": {"900 K": -257}, "undoped_seebeck_coefficient_with_scattering_by_density_of_states_microvolt_per_K": {"900 K": -649}, "undoped_seebeck_coefficient_by_axis_microvolt_per_K": {"a": {"900 K": -270}, "c": {"900 K": -229}}, "undoped_conductivity_over_relaxation_time_1e18_per_ohm_m_s": {"900 K": 0.0035}, "undoped_conductivity_over_relaxation_time_by_axis_1e18_per_ohm_m_s": {"a": {"900 K": 0.0036}, "c": {"900 K": 0.0033}}, "undoped_carriers_of_each_sign_per_cm3": {"900 K": 2.1e+16}, "fermi_level_below_the_valence_band_top_eV": {"300 K": [-0.08, -0.01, 0.07, 0.28], "600 K": [-0.22, -0.1, 0.03, 0.27], "900 K": [-0.39, -0.21, -0.02, 0.25]}, "conductivity_mass_in_electron_masses": {"300 K": [0.48, 0.48, 0.48, 0.48], "600 K": [0.47, 0.47, 0.47, 0.49], "900 K": [0.48, 0.48, 0.48, 0.5]}, "seebeck_mass_in_electron_masses": {"300 K": [1.2, 1.2, 1.3, 1.4], "600 K": [1.3, 1.4, 1.4, 1.4], "900 K": [1.4, 1.4, 1.4, 1.4]}, "highest_power_factor_over_relaxation_time_1e10_W_per_m_K2_s": {"300 K": 15, "600 K": 43, "900 K": 76}, "doping_at_that_power_factor_per_cm3": {"300 K": 2e+20, "600 K": 4e+20, "900 K": 7e+20}, "seebeck_coefficient_at_that_power_factor_microvolt_per_K": {"300 K": 107, "600 K": 129, "900 K": 137}, "gap_of_these_bands_eV": 1.23}, "ground_state": {"method": "r²SCAN", "program": "dft", "energy_above_hull_meV_per_atom": 0, "magnetic_order": "none"}, "notes_on_the_results": {"notes": ["The bands have a gap of 1.23 eV, against a gap of 1.25 eV without spin–orbit coupling.", "Within 0.3 eV of their top, the valence bands have maxima at Γ (one valley, shared by 2 bands) and at Γ (one valley, 0.08 eV lower).", "At 900 K and light doping, the undoped crystal's own electrons and holes shrink the second set's values, which then hang on the gap.", "The undoped values hang on the gap, and the coefficient above all on the assumption that electrons and holes have the same relaxation time. At 900 K they hold only for a perfect crystal, since a real one's defects can outnumber so few carriers. At 300 and 600 K the gap is too wide for the sums to give them."]}, "run_times": {"this_property": ["r²SCAN+SOC single point with band energies, 4 runs (8 atoms, 75 k-points): from 27 s (bands at 19 k-points) to 85 s (bands at 142 k-points) on 16 vCPUs, summing to 3.2 min.", "BoltzTraP2, band interpolation and Boltzmann transport (8 atoms, 18 bands, 273 irreducible k-points): 20 s on 4 vCPUs (AMD EPYC).", "BoltzTraP2, band interpolation and search for valleys (8 atoms, 18 bands, 273 irreducible k-points): 20 s on 4 vCPUs (AMD EPYC).", "Together these used 55 vCPU-minutes."]}}